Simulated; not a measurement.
{"formula": "SrAl2GeO6", "space_group": "C2/c", "property": "point defect", "of": {"defect": "interstitial H"}, "method": {"name": "r²SCAN supercell at one k-point, searched from several starting structures in PBEsol, corrected for its size, and set against HSE06's band edges", "program": "VASP 6.6.1, with our DFT code for the band edges and the permittivity, and pydefect 0.10.1 for the correction"}, "notes": ["Charges from +1 to −1 were calculated, in a supercell of 80 atoms whose images lie 10.2 Å apart. There, at one mean-value k-point, away from Γ, VASP relaxed eleven defect structures with PBEsol, and then, with r²SCAN, the best at each charge that the defect held. A relaxation stops, often at its first step in the second functional, once it is predicted to gain under 4 meV more in the first or 8 meV in the second, and that gain is counted. One that runs out of steps may have up to 50 meV left. The size correction (after Kumagai and Oba) uses a static permittivity of 6.3 to 8.3 by axis.", "Only its likeliest places were calculated, so a lower one may have been missed. Only the nearest neighbours are listed, so longer bonds may be left out. HSE06 often makes so wide a gap too narrow, by a few tenths of an eV or, in the widest, by over 2 eV, so levels may lie further from one edge or both than is given, and one just inside the true gap may be missed. The edges' error also passes into the formation energies of charged states, and of those with a shallow or localised carrier.", "The remaining notes are on the crystal's structure and ground state.", "The gap in r²SCAN is typically 20 to 30% too narrow, by our tests."], "caution": "Some of these results are doubtful; see the notes after them.", "values": {"host_band_gap_eV": 5.61, "stable_charges": null, "transition_levels": [{"charges": "+1/0", "above_valence_band_eV": null, "below_conduction_band_eV": null}, {"charges": "0/-1", "above_valence_band_eV": null, "below_conduction_band_eV": null}], "formation_energy_with_fermi_level_at_valence_band_top_eV": {"+1": -2.63, "0": null, "-1": 5.67}, "formation_energy_with_fermi_level_in_mid_gap_eV": null, "growth_for_these_energies": {"favours_the_defect": "most", "chemical_potentials_from_elements_at_0_K_eV": {"H": -0.71}, "in_equilibrium_with": ["H₂ gas at 1000 K and 1 bar"]}, "unpaired_electrons": {"+1": 0, "0": 1, "-1": 0}}, "structure": {"cell": {"a": 9.625, "b": 10.931, "c": 5.618, "beta": 110.07}, "sites": [["Sr", "4e", 0, 0.1542, 0.25], ["Al", "8f", 0.2362, 0.08, 0.8419], ["Ge", "4e", 0, 0.6947, 0.25], ["O", "8f", 0.0779, 0.3739, 0.0439], ["O", "8f", 0.1354, 0.2117, 0.698], ["O", "8f", 0.179, 0.0229, 0.0849]], "relaxed_in": "r²SCAN", "starting_structure": "a calculated one from the Alexandria database"}, "ground_state": {"method": "r²SCAN", "program": "our DFT code", "energy_above_hull_meV_per_atom": 60, "magnetic_order": "none"}, "notes_on_the_results": {"notes": ["Aligned by the mean electrostatic potential, HSE06's valence-band top lies 0.83 eV below r²SCAN's, and its conduction-band bottom 0.29 eV above r²SCAN's, whose gap is 4.49 eV with the supercell's settings. Unless it is said below, a deep level stays put while those edges move, so its depth changes by that edge's shift.", "The charges' crossing (+1/−1) lies 4.15 eV above the valence-band top.", "At a charge of +1, it has 2 O at 1.17 to 1.27 Å. At a charge of −1, it has 1 O at 0.98 Å, and one O atom has moved 1.3 Å off its site. At a charge of 0 the defect has the localised electron. 42% of its orbital is on one Ge, with 48% in all on four O nearby. The Ge's 4 bonds to O, of 1.74 to 1.80 Å, lengthen by between 0.05 and 0.40 Å. At one O, the angle between its two bonds closes from 120° to 107°. A bond breaks between one H and one O, which part from 1.17 to 1.79 Å.", "The following capture's numbers are only for information, and aren't settled, since the energy of one of its two charges isn't. At a charge of 0 the defect can capture a hole from the valence-band top, which frees 3.68 eV. The atoms then move, by 5.2 amu^½ Å in mass-weighted distance, and give 2.35 eV to phonons, so the emission peaks at 1.33 eV. Of that relaxation, 0.41 eV is the correction for the cell's size, mostly for the ions' polarisation beyond it. The motion and its forces are only those within the cell. By the forces that set off that motion, the phonons' mean energy is 58 meV, and so the Huang–Rhys factor is 41. That makes the band 0.87 eV wide at half its height in the cold, and 0.97 eV at 300 K. The two states' parabolas cross 0.19 eV up, which is the classical barrier to capture without light. Any error in HSE06's gap passes into these energies.", "In r²SCAN the lowest state at a charge of −1 came from the proton's own structure, and lies 0.11 eV below the best from the other starting structures.", "At a charge of 0 the electron is loosely trapped. In our tests such ones came out up to 1.1 eV deeper than in HSE06, so that charge's energy and levels aren't settled. That charge may be the lowest in mid-gap, so the energy there isn't settled.", "These numbers aren't settled, and are only for information. The charges that came out stable are +1, 0 and −1. With the Fermi level at the valence-band top, the formation energy came out at 1.05 eV at a charge of 0. A localised carrier's energy is from an orbital of the distorted cell without it, and moves with its band edge from r²SCAN to HSE06. Counted from the valence-band top, the runs put the level (+1/0) at 3.68 eV and the level (0/−1) at 4.62 eV. In mid-gap the formation energy came out at 0.17 eV.", "H₂ is taken as no richer than at 1000 K and 1 bar, and all else is at 0 K. Steam and hydrogen's other gaseous compounds are counted only as solids at 0 K, so in a crystal that hydrogen reduces easily the true formation energy is higher. With the Fermi level less than 2.63 eV above the valence-band top its energy is below zero, so it would form until it had pushed the Fermi level back."], "on_the_method": {"known_error": "This sort of defect wasn't checked systematically, but donors' levels deeper than 0.1 eV were 0.4 eV from measured ones on average, and anion vacancies' 0.6 eV; formation energies were 0.5 eV off for Schottky and Frenkel pairs, nearly all in halides, and a like calculation of neutral oxygen vacancies was 0.8 eV off."}}, "run_times": {"this_property": ["Our DFT code, r²SCAN single point (20 atoms, 36 k-points): 25 s on 4 vCPUs (Intel Xeon).", "Our DFT code, HSE06 single point (20 atoms, 24 k-points): 62 s on 16 vCPUs (Intel Xeon).", "Our DFT code, r²SCAN single point with band energies (20 atoms, 75 k-points, bands at 4 k-points): 32 s on 4 vCPUs (Intel Xeon).", "Our DFT code, r²SCAN DFPT Γ-point phonons, permittivity and Born charges with their ground state (20 atoms, 36 k-points, further k-points of its own for the field's response): 82 s on 16 vCPUs (Intel Xeon).", "pydefect, finite-size charge corrections, 17 runs: 2 to 3 s each on 4 vCPUs (AMD EPYC), summing to 41 s.", "Its runs, timed or not, include those on the perfect crystal, and any on an element, but not those behind its hull of competing phases."]}}